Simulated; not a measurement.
{"formula": "Y4GeSiC", "space_group": "Cmcm", "property": "plasma frequency and Fermi velocity", "method": {"name": "r²SCAN", "program": "The DFT code and BoltzTraP2 26.3.1", "known_error": "In our tests on 28 metals, its plasma frequencies missed the measured ones by 13% in the median and were mostly too high, most of all in the magnets Fe and FeSn, at 1.7 and 2.6 times the measured."}, "notes": ["BoltzTraP2 interpolated the bands from 302 irreducible k-points. The sums over the Fermi surface are at 300 K, without spin–orbit coupling. The plasma frequency is Drude's, unscreened. All electrons are taken to have one mean free path λ, which isn't calculated. Correlations that make electrons heavier are left out."], "caution": "Some of these results are doubtful; see the notes after them.", "values": {"plasma_frequency_eV": 1.37, "rms_fermi_velocity_1e5_m_per_s": 4.87, "resistivity_times_mean_free_path_1e-16_ohm_m2": 136, "lowest_plasma_frequency_eV": 1.35, "highest_plasma_frequency_eV": 1.4, "resistivity_times_mean_free_path_along_best_axis_1e-16_ohm_m2": 132, "resistivity_times_mean_free_path_along_worst_axis_1e-16_ohm_m2": 143}, "structure": {"cell": {"a": 6.617, "b": 15.158, "c": 6.618}, "sites": [["Y", "4c", 0, 0.0814, 0.25], ["Y", "4c", 0, 0.418, 0.25], ["Y", "8d", 0.25, 0.25, 0], ["Ge", "4c", 0, 0.6125, 0.25], ["Si", "4c", 0, 0.8867, 0.25], ["C", "4c", 0, 0.25, 0.25]], "relaxed_in": "r²SCAN", "starting_structure": "a calculated one from the Alexandria database"}, "ground_state": {"method": "r²SCAN", "program": "dft", "energy_above_hull_meV_per_atom": 45, "magnetic_order": "none"}, "notes_on_the_results": {"notes": ["The plasma frequency is 1.40 eV along b, 1.37 along c and 1.35 along a, with a root mean square of 1.37. On their own k-mesh, these sums have 0.072 states per eV and atom at the Fermi level.", "The resistivity times λ is 132 × 10⁻¹⁶ Ω m² along c, 135 along a and 143 along b, with a harmonic mean of 136.", "In this method it has few carriers, whose number rests on a slight overlap of the bands, so these figures are only rough."]}, "run_times": {"this_property": ["r²SCAN single point with band energies, 5 runs (14 atoms, 144 k-points): from 12 s (bands at 50 k-points) to 22 s (bands at 302 k-points) on 16 vCPUs (AMD EPYC), summing to 93 s.", "BoltzTraP2, band interpolation and Boltzmann transport, 3 runs (14 atoms): from 3 s (6 bands, 50 irreducible k-points) to 3 s (6 bands, 302 irreducible k-points) on 4 vCPUs (AMD EPYC), summing to 9 s.", "Together these used 25 vCPU-minutes."]}}